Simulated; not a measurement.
{"formula": "Cu2MnSnTe2Se2", "space_group": "C2", "property": "band gap", "method": {"name": "HSE06, without phonons or spin–orbit coupling, but for the values that name the coupling", "program": "dft", "known_error": "In our tests on 44 magnetic insulators of 3d metals, HSE06 missed the measured gap, mostly an edge of absorption, by 0.7 eV on average, and was usually too wide."}, "notes": ["Whether the gap is direct is judged in the zone of the magnetic cell, which is twice as large as the crystal's primitive cell and folds its bands.", "HSE06 can hold up moments and open a false gap in a compound that is really a metal, as many with one d electron or a mixed valence are.", "That is with the moments along c, and is only an estimate, since a magnet's band edges may be other states in the two methods.", "The remaining notes are on the crystal's structure and ground state.", "r²SCAN+rVV10 can choose the wrong magnetic order, or give one to a crystal that really has none."], "caution": "The crystal's structure or ground state is in some doubt; see the notes after the results.", "structure": {"cell": {"a": 13.155, "b": 5.941, "c": 5.935, "beta": 116.25}, "sites": [["Cu", "4c", 0.2499, 0, 0.2749], ["Mn", "2a", 0, 0.4722, 0], ["Sn", "2b", 0, 0.0193, 0.5], ["Te", "4c", 0.1394, 0.7454, 0.8947], ["Se", "4c", 0.136, 0.2555, 0.3815]], "relaxed_in": "r²SCAN+rVV10", "starting_structure": "a calculated one from the Open Quantum Materials Database"}, "values": {"band_gap_eV": 0.81, "gap_type": "direct", "least_direct_gap_eV": 0.81, "band_gap_with_spin_orbit_eV": 0.77}, "ground_state": {"method": "r²SCAN+rVV10", "program": "dft", "energy_above_hull_meV_per_atom": 54, "band_gap_eV": 0.21, "band_gap_with_spin_orbit_eV": 0.17, "magnetic_order": "antiferromagnetic"}, "notes_on_the_results": {"notes": ["The gap with spin–orbit coupling is HSE06's, less the 0.04 eV that the coupling takes from the gap in r²SCAN+rVV10 on this structure.", "The coupling changes the ground state's gap, and its direct gaps on average, by so little that the bands are taken not to be inverted by it.", "The remaining notes are on the crystal's structure and ground state.", "The ground state's band edges weren't searched for again with spin–orbit coupling, so its gap with that may be too wide.", "Calculated moments can open a gap as narrow as this crystal's in one that is really a metal, as r²SCAN's do in TaSe₂, though a real gap may also be wider."]}, "run_times": {"this_property": ["HSE06 single point with band energies, 2 runs (16 atoms, 25 k-points, bands at 5 k-points, spin-polarised): 2.3 to 2.8 min each on 16 vCPUs (AMD EPYC).", "PBEsol+U single point, 2 runs (16 atoms, 15 k-points, spin-polarised): 23 to 25 s each on 4 vCPUs (AMD EPYC).", "PBEsol+U search for the lowest filling of the orbitals (16 atoms, 15 k-points, spin-polarised, light settings): 51 s on 4 vCPUs (AMD EPYC).", "HSE06 single point with band energies (16 atoms, 25 k-points, bands at 5 k-points, spin-polarised): 16 min on 16 vCPUs (AMD EPYC).", "Together these used 5.7 vCPU-hours."]}}